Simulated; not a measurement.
{"material": "amorphous Ta₂O₅", "defect": "Co in place of Ta", "method": "These results are calculated by density functional theory, in the hybrid HSE06 unless a key names another functional. The film is modelled by 6 periodic cells, with no surface, which were chosen from 8 for a low energy and a wide gap. First the learned potential PET-MAD-S 1.6 quenched them from the melt at about 70 K/ps, with springs to keep hot anions from pairing. r²SCAN then aged each by keeping whichever of over 100 local disturbances lowered it, and r²SCAN+rVV10 relaxed it to zero stress. Plain r²SCAN then relaxed its atoms once more. Each site is a random Ta atom of a cell. The film only relaxes about the defect, and isn't melted or annealed with it, so an impurity that was there during growth may be bonded otherwise. Our plane-wave PAW DFT code relaxed each charge at fixed volume and spin, first in r²SCAN (500 eV) from distorted starts and from the neighbouring charges' structures, and then in HSE06 (450 eV) from the best of those, at Γ. Spin–orbit coupling and zero-point motion are left out. Charged cells have Kumagai and Oba's correction, and vertical levels that of Gake et al., both in our own code, with the film's dielectric constants from perturbation theory in r²SCAN, at Γ in one to three of its cells.", "known_error": "In our tests, mostly on vacancies, H and main-group guests in oxides and nitrides, a site's thermodynamic level in HSE06 moved by 0.05 eV in VASP at the same structures (root mean square), by 0.2 in a cell four times as large, and by 0.2 with 60% more starts, which moved a mean of six sites by 0.1. Most hardly moved, and a few by 1 eV or more. Those starts moved HSE06's vertical levels by 0.4 eV, and formation energies in both HSE06 and r²SCAN by 0.2, apart from two sites in Si₃N₄. Where we compared them, HSE06's gaps of such cells lay from about 1.5 eV under measured ones (SiO₂ and AlN) to about 1 over (Nb₂O₅), so whether a level near an edge is in a real film's gap isn't settled.", "check_against_measurements": "In HSE06, eleven vertical levels in amorphous oxides were 0.9 eV from measured absorption, photoemission and detrapping energies (root mean square), which misses our bar of 0.6, though an absorption also has the attraction that these leave out. The error in a change was 1.2 eV, against 2.1 for predicting none. HSE06's thermodynamic levels in two silicate glasses failed against redox potentials in melts: under 80% of pairs were in order, and changes were worse than predicting none. A melt compensates each charge and these cells don't, and the errors follow the defect's charge, by about 1 eV for each unit.", "warnings": [], "definitions": "A level is the Fermi level at which two relaxed charges are equal in energy, whatever barrier lies between them. A vertical level keeps the atoms of its first charge, and has no attraction between electron and hole. Each method's edges are its own highest filled and lowest empty levels of the same cell with nothing added. They can be tail states, and they and the film's own traps can lie on the miscoordinated atoms that a fast quench leaves. U is the level at which a charge gains an electron less that at which it loses one. It is given only at sites where every carrier is on or beside the defect, and the spin on the Co changes in both steps with no bond between anions made or broken, so its mean needn't be the difference of the mean levels. A carrier counts as spread if under about half of it lies in a sphere of 15 atoms' volume. So small a cell can't hold a shallow, hydrogen-like state. A state with no unpaired electron is spin-restricted. Each method has its own state of each charge, which is the lowest that it found, except that one with a spread carrier has to be 0.7 eV lower to count, and one with a carrier trapped elsewhere 0.5 eV. Charges that weren't tried can be lower, as the film itself can trap further carriers. A bond is any contact within 0.45 Å of the covalent radii's sum that no third atom bridges at over 80°. Formation energies have the Fermi level at the method's own valence edge, and exchange atoms with fcc Co and bcc Ta. They leave out what the glass itself gained, where undoing the defect shows a gain. If the Co held all the change, its formal valence would be the charge plus 5. An atom's spin or share is that in its Voronoi cell.", "charges_tried": ["0", "−1", "−2", "−3", "−4"], "site": "6 of 6", "place_angstrom": [5.14, 0.19, 4.53], "bonds_of_the_Ta_that_was_there_in_r2scan": "O at 1.87, O at 1.90, O at 1.98, O at 2.02, O at 2.04, O at 2.14 Å", "the_host_cells_atoms_by_number_of_bonds_in_r2scan": {"O": {"2": 54, "3": 21}, "Ta": {"4": 1, "5": 9, "6": 18, "7": 2}}, "structure_before_relaxing_made_from_the_r2scan_host": {"lattice_angstrom": [[11.771, -0.259, -0.158], [-0.258, 11.714, 0.072], [-0.147, 0.063, 10.835]], "positions_angstrom": {"O1": [6.88, 5.65, 2.78], "O2": [3.8, 0.93, 8.19], "O3": [10.75, 1.14, 3.87], "O4": [6.19, 8.53, 7.12], "O5": [8.62, 11.17, 3.33], "O6": [0.07, 5.25, 7.31], "O7": [11.25, 5.93, 4.68], "O8": [5.7, 2.17, 9.89], "O9": [7.59, 6.25, 7.73], "O10": [4.79, 5.9, 7.98], "O11": [0.36, 3.97, 9.86], "O12": [8.88, 4.71, 0.42], "O13": [8.34, 9.63, 6.53], "O14": [4.68, 4.22, 3.54], "O15": [10.03, 8.7, 3.91], "O16": [6.92, 3.32, 1.42], "O17": [3.72, 3.0, 0.75], "O18": [0.02, 7.33, 10.18], "O19": [7.99, 8.76, 2.0], "O20": [2.47, 4.02, 6.28], "O21": [2.38, 10.32, 9.46], "O22": [5.54, 10.63, 3.24], "O23": [1.29, 1.76, 7.26], "O24": [2.24, 11.01, 6.67], "O25": [1.93, 5.25, 3.95], "O26": [4.18, 1.75, 5.39], "O27": [5.2, 10.63, 8.81], "O28": [0.22, 9.36, 5.98], "O29": [8.71, 3.28, 3.51], "O30": [5.91, 9.42, 0.52], "O31": [2.63, 3.12, 8.89], "O32": [11.24, 0.87, 9.79], "O33": [4.19, 6.58, 5.5], "O34": [7.0, 7.18, 4.82], "O35": [10.67, 11.43, 1.7], "O36": [6.95, 1.12, 4.34], "O37": [3.32, 9.97, 1.47], "O38": [2.08, 2.46, 3.25], "O39": [4.24, 0.28, 0.14], "O40": [1.94, 1.11, 10.06], "O41": [7.75, 3.27, 7.35], "O42": [1.88, 0.48, 1.67], "O43": [-0.07, 3.37, 5.35], "O44": [5.27, 11.01, 6.23], "O45": [9.28, 1.61, 5.73], "O46": [8.77, 1.92, 9.84], "O47": [9.37, 9.86, 0.3], "O48": [9.12, 7.62, 10.1], "O49": [10.74, 8.2, 1.55], "O50": [4.25, 6.86, 3.08], "O51": [7.81, 0.35, 7.66], "O52": [9.7, 5.87, 2.59], "O53": [6.9, 6.97, 10.6], "O54": [10.74, 9.3, 8.57], "O55": [1.86, 6.74, 6.01], "O56": [1.03, 7.52, 3.08], "O57": [8.87, 1.57, 1.63], "O58": [0.51, 10.06, 0.28], "O59": [6.21, 4.84, 5.71], "O60": [0.43, 10.75, 3.52], "O61": [9.99, 5.4, 8.98], "O62": [2.64, 8.86, 4.65], "O63": [4.86, 3.24, 7.58], "O64": [4.79, 1.31, 2.74], "O65": [1.16, 0.84, 4.98], "O66": [9.68, 7.58, 6.49], "O67": [11.65, 2.16, 1.5], "O68": [6.76, 0.35, 0.83], "O69": [10.55, 11.29, 6.5], "O70": [6.91, 4.48, 9.39], "O71": [3.49, 8.67, 7.61], "O72": [2.02, 6.32, 8.67], "O73": [3.15, 11.3, 4.21], "O74": [10.78, 2.15, 7.67], "O75": [7.52, 9.66, 9.23], "Ta76": [7.51, 8.73, 10.9], "Ta77": [8.28, 4.61, 2.24], "Ta78": [7.33, 2.0, 0.21], "Ta79": [5.55, 5.86, 4.2], "Ta80": [9.51, 9.79, 2.37], "Ta81": [8.82, 1.89, 7.7], "Ta82": [6.67, 10.31, 7.66], "Ta83": [0.74, 2.27, 9.05], "Ta84": [7.74, 7.66, 6.42], "Ta85": [3.79, 2.84, 2.63], "Ta86": [1.61, 10.39, 4.97], "Ta87": [8.26, 5.8, 9.72], "Ta88": [2.67, 7.04, 4.08], "Ta89": [10.46, 1.18, 0.57], "Ta90": [0.7, 1.01, 3.05], "Ta91": [11.39, 1.3, 5.82], "Ta92": [3.27, 2.45, 6.86], "Ta93": [0.82, 4.99, 5.5], "Ta94": [3.26, 6.86, 7.36], "Ta95": [0.15, 5.69, 9.08], "Ta96": [8.71, 1.35, 3.82], "Ta97": [3.45, 10.6, 8.03], "Ta98": [10.39, 9.36, 6.75], "Ta99": [3.81, 2.0, 9.96], "Ta100": [5.1, 10.8, 1.44], "Ta101": [10.8, 8.6, 10.43], "Ta102": [10.94, 7.14, 3.25], "Ta103": [6.14, 4.61, 7.6], "Ta104": [2.13, 10.98, 0.42], "Co105": [5.14, 0.19, 4.53]}}, "gap_in_hse06_ev": 4.88, "gap_in_r2scan_ev": 3.79, "levels": [{"charges": "0/−1", "above_valence_edge_in_hse06_ev": 1.48, "below_conduction_edge_in_hse06_ev": 3.4, "above_valence_edge_in_r2scan_ev": 1.29}, {"charges": "−1/−2", "above_valence_edge_in_hse06_ev": 1.72, "below_conduction_edge_in_hse06_ev": 3.16, "above_valence_edge_in_r2scan_ev": 1.42, "notes_on_hse06": ["Here the spin changes on the atoms beside the Co, and hardly on the Co itself."]}, {"charges": "−2/−3", "above_valence_edge_in_hse06_ev": 2.77, "below_conduction_edge_in_hse06_ev": 2.11, "above_valence_edge_in_r2scan_ev": 2.39}, {"charges": "−3/−4", "above_valence_edge_in_hse06_ev": 4.66, "below_conduction_edge_in_hse06_ev": 0.22, "above_valence_edge_in_r2scan_ev": 3.78, "notes_on_hse06": ["Here a carrier lies mainly on the film's atoms beyond the defect's first neighbours at charge −4, in a trap that the film has anyway or that the defect made."]}], "vertical_levels": [{"from_charge": "0", "to_charge": "−1", "above_valence_edge_in_hse06_ev": 2.88, "below_conduction_edge_in_hse06_ev": 2.0}, {"from_charge": "−1", "to_charge": "0", "above_valence_edge_in_hse06_ev": 0.35, "below_conduction_edge_in_hse06_ev": 4.53}, {"from_charge": "−1", "to_charge": "−2", "above_valence_edge_in_hse06_ev": 3.82, "below_conduction_edge_in_hse06_ev": 1.06}, {"from_charge": "−2", "to_charge": "−3", "above_valence_edge_in_hse06_ev": 3.93, "below_conduction_edge_in_hse06_ev": 0.95}, {"from_charge": "−3", "to_charge": "−2", "above_valence_edge_in_hse06_ev": 1.77, "below_conduction_edge_in_hse06_ev": 3.11}], "states_in_hse06": [{"charge": "0", "unpaired_electrons": 4, "carriers": "on or beside the defect", "lowest_of_the_charges_tried_at_fermi_levels": "below 1.48 eV", "formation_energy_in_r2scan_ev": 8.76, "bonds_of_the_added_Co": "O at 1.58, O at 1.71, O at 1.74, O at 1.82 Å", "atoms_with_most_spin": [{"atom": "Co105", "spin": 2.55}, {"atom": "O73", "spin": 0.64, "from_the_added_atom_angstrom": 1.6, "bonds": "Co at 1.58 Å"}, {"atom": "O22", "spin": 0.29, "from_the_added_atom_angstrom": 1.7, "bonds": "Co at 1.74, Ta at 1.90 Å"}, {"atom": "O64", "spin": 0.24, "from_the_added_atom_angstrom": 1.7, "bonds": "Co at 1.71, Ta at 1.96 Å"}], "other_minima": [{"uncorrected_energy_over_this_in_hse06_ev": 0.13, "unpaired_electrons": 4}, {"uncorrected_energy_over_this_in_hse06_ev": 0.33, "unpaired_electrons": 2}], "unpaired_electrons_tried_in_either_method": [0, 2, 4], "starts": {"HSE06": 7, "r²SCAN": 24}, "largest_force_ev_per_angstrom": 0.025, "relaxed_positions_of_atoms_that_moved_over_0.15_angstrom": {"O1": [7.03, 5.74, 3.06], "O2": [3.91, 0.95, 7.39], "O3": [10.75, 1.31, 3.79], "O4": [6.28, 8.34, 7.54], "O5": [8.77, 11.09, 3.32], "O6": [-0.15, 5.61, 7.23], "O7": [11.29, 5.74, 4.47], "O8": [5.2, 2.89, 10.2], "O9": [7.68, 6.17, 8.07], "O11": [0.4, 3.92, 9.59], "O12": [8.67, 4.19, 0.4], "O13": [8.2, 9.65, 6.64], "O14": [4.76, 4.65, 3.85], "O15": [10.09, 8.33, 3.8], "O16": [6.75, 3.33, 1.61], "O17": [3.3, 3.65, 1.29], "O18": [0.04, 7.38, 10.01], "O19": [8.25, 8.66, 2.11], "O20": [2.32, 4.43, 6.77], "O21": [2.39, 11.03, 9.2], "O22": [5.5, 11.21, 2.31], "O24": [2.13, 10.73, 6.48], "O25": [2.18, 5.12, 4.09], "O26": [3.27, 2.64, 5.08], "O27": [5.11, 10.7, 9.2], "O28": [-0.04, 8.99, 6.04], "O30": [6.14, 9.29, 0.6], "O31": [2.74, 3.0, 8.95], "O32": [11.12, 0.8, 9.64], "O33": [4.16, 6.81, 5.54], "O34": [6.78, 7.8, 4.76], "O35": [10.63, 11.54, 1.52], "O36": [6.98, 1.13, 4.15], "O37": [3.57, 10.02, 0.67], "O38": [1.62, 2.57, 3.03], "O39": [4.11, 0.73, 0.29], "O40": [1.71, 1.44, 10.49], "O41": [7.72, 3.26, 7.18], "O42": [1.91, 0.05, 1.93], "O43": [0.11, 3.35, 5.45], "O44": [5.19, 10.55, 6.72], "O45": [9.31, 1.4, 5.67], "O46": [8.75, 2.07, 9.67], "O47": [9.5, 9.76, 0.37], "O49": [11.02, 8.17, 1.47], "O50": [4.21, 7.24, 3.12], "O52": [9.73, 5.72, 2.21], "O53": [7.14, 6.7, 11.02], "O54": [10.52, 9.35, 8.54], "O55": [1.81, 6.92, 5.94], "O56": [1.12, 7.18, 2.94], "O58": [0.62, 10.07, 0.01], "O59": [6.6, 5.67, 5.95], "O60": [-0.22, 10.63, 3.54], "O61": [10.08, 5.24, 9.29], "O62": [2.18, 9.14, 4.34], "O63": [4.99, 3.4, 7.14], "O64": [4.52, 2.04, 2.91], "O65": [1.11, 0.68, 4.76], "O66": [9.43, 7.51, 6.49], "O67": [11.46, 2.23, 1.2], "O68": [6.75, 0.76, -0.01], "O69": [10.84, 11.06, 6.18], "O70": [6.97, 4.26, 9.39], "O71": [3.4, 8.64, 7.76], "O73": [4.05, 11.66, 4.47], "O74": [10.73, 2.02, 7.54], "O75": [7.54, 9.61, 9.46], "Ta76": [7.67, 8.56, 11.12], "Ta77": [8.18, 4.51, 2.31], "Ta78": [7.18, 2.62, -0.05], "Ta79": [5.56, 6.36, 4.18], "Ta80": [9.82, 9.78, 2.4], "Ta82": [6.64, 10.24, 7.94], "Ta84": [7.52, 7.5, 6.46], "Ta85": [3.28, 3.5, 3.33], "Ta86": [0.9, 10.32, 5.14], "Ta87": [8.36, 5.72, 9.85], "Ta88": [2.58, 7.29, 4.12], "Ta89": [10.24, 1.25, 0.36], "Ta90": [0.59, 1.01, 2.82], "Ta92": [3.26, 2.66, 6.93], "Ta96": [8.72, 1.27, 3.62], "Ta97": [3.56, 10.76, 7.71], "Ta98": [10.1, 9.3, 6.78], "Ta99": [3.45, 2.57, 10.69], "Ta100": [5.3, 10.95, 0.43], "Ta102": [10.95, 6.88, 3.02], "Ta104": [2.16, 11.12, 0.22], "Co105": [5.36, 0.66, 3.46]}}, {"charge": "−1", "unpaired_electrons": 5, "carriers": "on or beside the defect", "lowest_of_the_charges_tried_at_fermi_levels": "above 1.48 eV and below 1.72 eV", "formation_energy_in_r2scan_ev": 10.05, "correction_included_in_hse06_ev": 0.26, "bonds_of_the_added_Co": "O at 1.70, O at 1.79, O at 1.85, O at 1.86 Å", "atoms_with_most_spin": [{"atom": "Co105", "spin": 3.17}, {"atom": "O73", "spin": 1.2, "from_the_added_atom_angstrom": 1.7, "bonds": "Co at 1.70 Å"}, {"atom": "O22", "spin": 0.21, "from_the_added_atom_angstrom": 1.8, "bonds": "Co at 1.79, Ta at 1.83 Å"}, {"atom": "O64", "spin": 0.14, "from_the_added_atom_angstrom": 1.9, "bonds": "Ta at 1.80, Co at 1.86 Å"}], "other_minima": [{"uncorrected_energy_over_this_in_hse06_ev": 0.13, "unpaired_electrons": 3}, {"uncorrected_energy_over_this_in_hse06_ev": 0.42, "unpaired_electrons": 1}], "unpaired_electrons_tried_in_either_method": [1, 3, 5], "starts": {"HSE06": 3, "r²SCAN": 33}, "largest_force_ev_per_angstrom": 0.019, "relaxed_positions_of_atoms_that_moved_over_0.15_angstrom": {"O1": [7.04, 5.74, 3.08], "O2": [3.9, 0.94, 7.39], "O3": [10.76, 1.3, 3.81], "O4": [6.28, 8.33, 7.56], "O5": [8.77, 11.1, 3.33], "O6": [-0.14, 5.63, 7.25], "O7": [11.28, 5.76, 4.49], "O8": [5.2, 2.87, 10.21], "O9": [7.69, 6.16, 8.09], "O11": [0.41, 3.92, 9.6], "O12": [8.68, 4.18, 0.41], "O13": [8.19, 9.63, 6.63], "O14": [4.77, 4.62, 3.86], "O15": [10.04, 8.33, 3.79], "O16": [6.74, 3.35, 1.62], "O17": [3.27, 3.68, 1.23], "O18": [0.04, 7.38, 10.03], "O19": [8.22, 8.7, 2.11], "O20": [2.32, 4.43, 6.79], "O21": [2.42, 11.01, 9.22], "O22": [5.55, 11.16, 2.29], "O24": [2.03, 10.69, 6.59], "O25": [2.16, 5.19, 4.13], "O26": [3.27, 2.64, 5.09], "O27": [5.12, 10.71, 9.18], "O28": [-0.07, 9.03, 5.97], "O30": [6.1, 9.23, 0.53], "O31": [2.74, 2.98, 8.95], "O32": [11.11, 0.81, 9.66], "O33": [4.17, 6.79, 5.57], "O34": [6.77, 7.79, 4.78], "O35": [10.63, 11.55, 1.53], "O37": [3.56, 9.99, 0.72], "O38": [1.65, 2.56, 3.02], "O39": [4.11, 0.7, 0.28], "O40": [1.7, 1.43, 10.49], "O41": [7.72, 3.25, 7.2], "O42": [1.89, 0.03, 1.95], "O43": [0.12, 3.36, 5.47], "O44": [5.19, 10.52, 6.7], "O45": [9.31, 1.44, 5.68], "O46": [8.75, 2.06, 9.68], "O47": [9.5, 9.77, 0.37], "O49": [10.99, 8.17, 1.47], "O50": [4.21, 7.2, 3.14], "O52": [9.74, 5.71, 2.21], "O53": [7.16, 6.69, 11.04], "O54": [10.53, 9.33, 8.53], "O55": [1.81, 6.94, 5.98], "O56": [1.1, 7.22, 2.95], "O57": [8.72, 1.52, 1.6], "O58": [0.61, 10.07, 0.0], "O59": [6.6, 5.66, 5.96], "O60": [-0.23, 10.61, 3.56], "O61": [10.08, 5.23, 9.31], "O62": [2.23, 9.12, 4.36], "O63": [4.99, 3.4, 7.15], "O64": [4.5, 1.98, 2.86], "O65": [1.12, 0.66, 4.77], "O66": [9.43, 7.51, 6.49], "O67": [11.45, 2.25, 1.22], "O68": [6.75, 0.75, -0.01], "O69": [10.76, 11.11, 6.25], "O70": [6.98, 4.26, 9.41], "O71": [3.42, 8.63, 7.78], "O73": [3.87, 11.58, 4.62], "O74": [10.73, 2.04, 7.55], "O75": [7.57, 9.62, 9.45], "Ta76": [7.66, 8.56, 11.11], "Ta77": [8.19, 4.51, 2.31], "Ta78": [7.18, 2.6, -0.03], "Ta79": [5.56, 6.32, 4.21], "Ta80": [9.81, 9.79, 2.41], "Ta82": [6.62, 10.24, 7.95], "Ta84": [7.52, 7.51, 6.48], "Ta85": [3.41, 3.36, 3.26], "Ta86": [0.97, 10.3, 5.11], "Ta87": [8.37, 5.71, 9.86], "Ta88": [2.58, 7.22, 4.13], "Ta89": [10.24, 1.25, 0.39], "Ta90": [0.59, 1.02, 2.84], "Ta92": [3.25, 2.66, 6.91], "Ta96": [8.71, 1.27, 3.65], "Ta97": [3.57, 10.77, 7.71], "Ta98": [10.1, 9.31, 6.77], "Ta99": [3.44, 2.56, 10.68], "Ta100": [5.29, 10.94, 0.49], "Ta102": [10.94, 6.89, 3.04], "Ta104": [2.17, 11.11, 0.23], "Co105": [5.38, 0.52, 3.59]}}, {"charge": "−2", "unpaired_electrons": 4, "carriers": "on or beside the defect", "lowest_of_the_charges_tried_at_fermi_levels": "above 1.72 eV and below 2.77 eV", "formation_energy_in_r2scan_ev": 11.47, "correction_included_in_hse06_ev": 0.55, "bonds_of_the_added_Co": "O at 1.76, O at 1.85, O at 1.88, O at 1.96 Å", "atoms_with_most_spin": [{"atom": "Co105", "spin": 3.16}, {"atom": "O73", "spin": 0.34, "from_the_added_atom_angstrom": 1.8, "bonds": "Co at 1.76, Ta at 1.97 Å"}, {"atom": "O22", "spin": 0.15, "from_the_added_atom_angstrom": 1.8, "bonds": "Ta at 1.80, Co at 1.85 Å"}, {"atom": "O64", "spin": 0.12, "from_the_added_atom_angstrom": 1.9, "bonds": "Ta at 1.79, Co at 1.88 Å"}], "other_minima": [{"uncorrected_energy_over_this_in_hse06_ev": 0.44, "unpaired_electrons": 2}], "unpaired_electrons_tried_in_either_method": [0, 2, 4], "starts": {"HSE06": 3, "r²SCAN": 31}, "largest_force_ev_per_angstrom": 0.032, "relaxed_positions_of_atoms_that_moved_over_0.15_angstrom": {"O1": [7.1, 5.72, 3.08], "O2": [3.92, 0.93, 7.48], "O3": [10.72, 1.3, 3.83], "O4": [6.32, 8.31, 7.56], "O5": [8.85, 11.05, 3.38], "O6": [-0.11, 5.65, 7.3], "O7": [11.36, 5.81, 4.53], "O8": [5.24, 2.85, 10.18], "O9": [7.77, 6.17, 8.1], "O11": [0.46, 3.94, 9.67], "O12": [8.74, 4.15, 0.44], "O13": [8.25, 9.57, 6.67], "O14": [4.85, 4.54, 3.91], "O15": [10.23, 8.37, 3.8], "O16": [6.75, 3.37, 1.61], "O17": [3.34, 3.61, 1.28], "O19": [8.36, 8.69, 2.13], "O20": [2.33, 4.4, 6.82], "O21": [2.44, 10.95, 9.25], "O22": [5.5, 11.1, 2.37], "O24": [2.2, 10.63, 6.57], "O25": [2.2, 5.07, 4.19], "O26": [3.32, 2.57, 5.16], "O27": [5.18, 10.64, 9.21], "O28": [0.11, 9.45, 5.88], "O30": [6.2, 9.23, 0.59], "O31": [2.77, 3.04, 8.98], "O32": [11.11, 0.86, 9.7], "O33": [4.23, 6.73, 5.57], "O34": [6.85, 7.75, 4.8], "O35": [10.63, 11.58, 1.54], "O36": [6.88, 0.92, 4.16], "O37": [3.58, 9.98, 0.77], "O38": [1.67, 2.58, 3.09], "O39": [4.15, 0.69, 0.28], "O40": [1.75, 1.41, 10.41], "O42": [1.88, 0.2, 1.86], "O43": [0.04, 3.39, 5.53], "O44": [5.26, 10.58, 6.71], "O46": [8.74, 2.06, 9.72], "O47": [9.6, 9.75, 0.37], "O48": [9.25, 7.52, 10.1], "O49": [11.07, 8.15, 1.47], "O50": [4.3, 7.06, 3.13], "O52": [9.81, 5.66, 2.28], "O53": [7.25, 6.7, 11.09], "O55": [1.88, 6.9, 5.99], "O56": [1.19, 7.05, 2.86], "O57": [8.71, 1.5, 1.63], "O58": [0.65, 10.07, 0.06], "O59": [6.67, 5.62, 5.99], "O60": [-0.01, 10.68, 3.48], "O61": [10.14, 5.23, 9.35], "O62": [2.36, 8.91, 4.26], "O63": [5.02, 3.41, 7.19], "O64": [4.52, 1.89, 2.95], "O65": [1.06, 0.74, 4.85], "O67": [11.45, 2.27, 1.29], "O68": [6.76, 0.73, 0.06], "O70": [7.01, 4.29, 9.45], "O71": [3.5, 8.62, 7.79], "O75": [7.64, 9.62, 9.48], "Ta76": [7.75, 8.57, 11.15], "Ta77": [8.24, 4.48, 2.33], "Ta78": [7.19, 2.58, -0.01], "Ta79": [5.65, 6.25, 4.25], "Ta80": [9.96, 9.79, 2.43], "Ta82": [6.7, 10.19, 7.95], "Ta84": [7.64, 7.55, 6.49], "Ta85": [3.47, 3.29, 3.32], "Ta86": [1.55, 10.51, 4.85], "Ta87": [8.42, 5.71, 9.88], "Ta89": [10.23, 1.29, 0.43], "Ta90": [0.56, 1.09, 2.86], "Ta92": [3.28, 2.66, 6.98], "Ta93": [0.89, 5.02, 5.68], "Ta96": [8.61, 1.19, 3.71], "Ta97": [3.66, 10.74, 7.79], "Ta99": [3.48, 2.53, 10.68], "Ta100": [5.33, 10.92, 0.58], "Ta102": [11.05, 6.88, 3.02], "Ta103": [6.27, 4.72, 7.65], "Ta104": [2.21, 11.1, 0.25], "Co105": [5.07, 0.28, 3.76]}}, {"charge": "−3", "unpaired_electrons": 3, "carriers": "on or beside the defect", "lowest_of_the_charges_tried_at_fermi_levels": "above 2.77 eV and below 4.66 eV", "formation_energy_in_r2scan_ev": 13.86, "correction_included_in_hse06_ev": 1.0, "bonds_of_the_added_Co": "O at 1.92, O at 1.93, O at 1.94, O at 1.99 Å", "atoms_with_most_spin": [{"atom": "Co105", "spin": 2.74}], "other_minima": [{"uncorrected_energy_over_this_in_hse06_ev": 0.3, "unpaired_electrons": 3}], "unpaired_electrons_tried_in_either_method": [1, 3], "starts": {"HSE06": 2, "r²SCAN": 20}, "largest_force_ev_per_angstrom": 0.037, "relaxed_positions_of_atoms_that_moved_over_0.15_angstrom": {"O1": [7.09, 5.75, 3.08], "O2": [3.9, 0.93, 7.48], "O3": [10.71, 1.33, 3.83], "O4": [6.3, 8.31, 7.58], "O5": [8.86, 11.07, 3.37], "O6": [-0.12, 5.67, 7.32], "O7": [11.35, 5.83, 4.54], "O8": [5.23, 2.86, 10.21], "O9": [7.75, 6.17, 8.1], "O11": [0.47, 3.95, 9.69], "O12": [8.74, 4.17, 0.43], "O13": [8.2, 9.58, 6.64], "O14": [4.83, 4.55, 3.9], "O15": [10.22, 8.38, 3.79], "O16": [6.75, 3.4, 1.61], "O17": [3.28, 3.62, 1.25], "O19": [8.34, 8.72, 2.11], "O20": [2.31, 4.39, 6.83], "O21": [2.46, 10.9, 9.25], "O22": [5.61, 11.08, 2.34], "O24": [2.18, 10.6, 6.59], "O25": [2.16, 5.07, 4.2], "O26": [3.33, 2.57, 5.15], "O27": [5.18, 10.64, 9.18], "O28": [0.04, 9.44, 5.91], "O30": [6.17, 9.2, 0.52], "O31": [2.78, 3.06, 8.98], "O32": [11.11, 0.87, 9.7], "O33": [4.21, 6.72, 5.57], "O34": [6.82, 7.76, 4.8], "O35": [10.59, 11.6, 1.54], "O36": [6.94, 0.97, 4.21], "O37": [3.57, 9.99, 0.83], "O38": [1.65, 2.57, 3.12], "O39": [4.15, 0.68, 0.27], "O40": [1.77, 1.38, 10.34], "O42": [1.83, 0.26, 1.79], "O43": [0.0, 3.41, 5.55], "O44": [5.24, 10.58, 6.68], "O46": [8.74, 2.07, 9.71], "O47": [9.6, 9.76, 0.36], "O48": [9.24, 7.52, 10.09], "O49": [11.06, 8.16, 1.47], "O50": [4.29, 7.07, 3.12], "O52": [9.8, 5.69, 2.27], "O53": [7.25, 6.69, 11.09], "O56": [1.17, 7.01, 2.83], "O57": [8.69, 1.54, 1.6], "O58": [0.66, 10.06, 0.07], "O59": [6.66, 5.62, 5.98], "O60": [-0.01, 10.7, 3.45], "O61": [10.13, 5.22, 9.34], "O62": [2.28, 8.84, 4.28], "O63": [5.02, 3.41, 7.18], "O64": [4.5, 1.92, 2.9], "O65": [1.01, 0.75, 4.87], "O66": [9.52, 7.56, 6.45], "O67": [11.45, 2.3, 1.29], "O68": [6.76, 0.74, 0.02], "O70": [7.0, 4.29, 9.45], "O71": [3.51, 8.6, 7.79], "O75": [7.66, 9.63, 9.46], "Ta76": [7.74, 8.58, 11.13], "Ta78": [7.2, 2.58, 0.0], "Ta79": [5.63, 6.25, 4.24], "Ta80": [9.95, 9.81, 2.43], "Ta82": [6.69, 10.2, 7.95], "Ta84": [7.61, 7.57, 6.49], "Ta85": [3.45, 3.29, 3.3], "Ta86": [1.58, 10.54, 4.82], "Ta87": [8.41, 5.71, 9.87], "Ta89": [10.23, 1.32, 0.42], "Ta90": [0.54, 1.08, 2.87], "Ta92": [3.28, 2.66, 6.97], "Ta93": [0.86, 5.03, 5.69], "Ta96": [8.62, 1.23, 3.68], "Ta97": [3.65, 10.73, 7.77], "Ta99": [3.47, 2.53, 10.68], "Ta100": [5.33, 10.92, 0.61], "Ta102": [11.05, 6.89, 3.01], "Ta103": [6.27, 4.72, 7.65], "Ta104": [2.22, 11.09, 0.25], "Co105": [5.11, 0.31, 3.77]}}, {"charge": "−4", "unpaired_electrons": 2, "carriers": "some trapped elsewhere in the film", "lowest_of_the_charges_tried_at_fermi_levels": "above 4.66 eV", "formation_energy_in_r2scan_ev": 17.64, "correction_included_in_hse06_ev": 1.32, "bonds_of_the_added_Co": "O at 1.92, O at 1.94, O at 1.94, O at 2.00 Å", "atoms_with_most_spin": [{"atom": "Co105", "spin": 2.74}, {"atom": "Ta83", "spin": -0.38, "from_the_added_atom_angstrom": 7.2, "bonds": "O at 1.92, O at 1.94, O at 1.95, O at 1.96, O at 2.18, O at 2.38 Å"}, {"atom": "Ta89", "spin": -0.22, "from_the_added_atom_angstrom": 6.3, "bonds": "O at 1.82, O at 1.93, O at 1.95, O at 2.02, O at 2.10 Å"}], "other_minima": [{"uncorrected_energy_over_this_in_hse06_ev": 0.01, "unpaired_electrons": 4}, {"uncorrected_energy_over_this_in_hse06_ev": 0.88, "unpaired_electrons": 2, "carriers": "on or beside the defect"}], "unpaired_electrons_tried_in_either_method": [0, 2, 4], "starts": {"HSE06": 5, "r²SCAN": 24}, "largest_force_ev_per_angstrom": 0.013, "relaxed_positions_of_atoms_that_moved_over_0.15_angstrom": {"O1": [7.08, 5.73, 3.07], "O2": [3.87, 0.92, 7.4], "O3": [10.71, 1.3, 3.83], "O4": [6.27, 8.3, 7.57], "O5": [8.84, 11.07, 3.32], "O6": [-0.13, 5.65, 7.31], "O7": [11.33, 5.83, 4.53], "O8": [5.25, 2.84, 10.24], "O9": [7.72, 6.17, 8.09], "O11": [0.54, 3.99, 9.7], "O12": [8.75, 4.16, 0.42], "O13": [8.18, 9.56, 6.64], "O14": [4.82, 4.54, 3.92], "O15": [10.19, 8.38, 3.78], "O16": [6.77, 3.38, 1.61], "O17": [3.31, 3.67, 1.27], "O19": [8.34, 8.72, 2.08], "O20": [2.28, 4.41, 6.85], "O21": [2.45, 11.01, 9.25], "O22": [5.58, 11.06, 2.35], "O24": [2.13, 10.56, 6.61], "O25": [2.15, 5.07, 4.2], "O26": [3.27, 2.6, 5.16], "O27": [5.16, 10.64, 9.17], "O28": [0.03, 9.41, 5.89], "O30": [6.17, 9.19, 0.51], "O31": [2.81, 3.0, 9.0], "O32": [11.15, 0.56, 9.66], "O33": [4.2, 6.74, 5.57], "O34": [6.81, 7.75, 4.8], "O35": [10.62, 11.58, 1.5], "O36": [6.97, 1.01, 4.13], "O37": [3.57, 9.98, 0.78], "O38": [1.64, 2.56, 3.08], "O39": [4.15, 0.68, 0.31], "O40": [1.74, 1.43, 10.52], "O41": [7.67, 3.26, 7.21], "O42": [1.87, 0.15, 1.89], "O43": [-0.03, 3.41, 5.53], "O44": [5.22, 10.58, 6.68], "O46": [8.75, 2.05, 9.67], "O47": [9.61, 9.74, 0.32], "O48": [9.24, 7.51, 10.08], "O49": [11.07, 8.18, 1.47], "O50": [4.27, 7.05, 3.12], "O52": [9.79, 5.71, 2.24], "O53": [7.24, 6.69, 11.08], "O54": [10.78, 9.18, 8.47], "O55": [1.85, 6.9, 5.99], "O56": [1.16, 7.01, 2.83], "O57": [8.72, 1.54, 1.52], "O58": [0.7, 10.01, 0.04], "O59": [6.62, 5.61, 5.98], "O60": [-0.06, 10.7, 3.47], "O61": [10.11, 5.2, 9.3], "O62": [2.27, 8.86, 4.25], "O63": [4.96, 3.41, 7.21], "O64": [4.47, 1.92, 2.92], "O65": [1.01, 0.75, 4.87], "O66": [9.5, 7.54, 6.42], "O67": [11.49, 2.22, 1.25], "O68": [6.77, 0.71, 0.02], "O70": [7.0, 4.27, 9.44], "O71": [3.49, 8.62, 7.8], "O74": [10.65, 2.09, 7.63], "O75": [7.64, 9.63, 9.44], "Ta76": [7.75, 8.57, 11.11], "Ta78": [7.23, 2.55, 0.0], "Ta79": [5.61, 6.24, 4.24], "Ta80": [9.97, 9.82, 2.39], "Ta81": [8.73, 1.83, 7.53], "Ta82": [6.67, 10.2, 7.93], "Ta83": [0.59, 2.16, 9.11], "Ta84": [7.59, 7.56, 6.48], "Ta85": [3.42, 3.29, 3.31], "Ta86": [1.59, 10.56, 4.83], "Ta87": [8.41, 5.7, 9.85], "Ta89": [10.28, 1.29, 0.26], "Ta90": [0.51, 1.07, 2.82], "Ta92": [3.21, 2.65, 6.99], "Ta93": [0.84, 5.03, 5.7], "Ta96": [8.65, 1.23, 3.57], "Ta97": [3.62, 10.74, 7.77], "Ta99": [3.48, 2.54, 10.72], "Ta100": [5.33, 10.9, 0.6], "Ta102": [11.03, 6.9, 3.01], "Ta104": [2.2, 11.12, 0.27], "Co105": [5.14, 0.32, 3.77]}}]}